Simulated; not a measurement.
{"step": "CCF3* → CCF2* + F*", "face": "Rh(100)", "about": "Part of a network of reactions for the thermal atomic layer deposition of Rh on itself. The slab was cut from the crystal at rev-vdW-DF2's lattice (a = 3.811 Å), and is 7.6 Å thick, with its lowest 60% of atoms held. In rev-vdW-DF2 its surface energy is 14% above that of the lowest face that was tried, (111). In rev-vdW-DF2's tests of this slab with Cl, CO and an adatom, a finer k-mesh than the energies' moved an energy of adsorption by up to 0.01 eV (0.6%), a wider cell (where the site was the same) by 0.007 eV (0.4%), and more held layers by 0.02 eV (1.1%), where the percentages are of those energies' mean size.", "method": "Plane-wave PAW DFT in our DFT code. rev-vdW-DF2 made the structures and vibrations, from starts that learned potentials proposed, and r²SCAN+rVV10, optB88-vdW and RPBE are single points on those structures. optB88-vdW is close kin to rev-vdW-DF2, so their agreement shows little, and RPBE has no dispersion, so it binds large fragments too weakly. A star marks what is adsorbed. Each fragment is alone in its cell on a clean face, where a film that grows is crowded and rough. Energies are electronic, with no zero-point energy unless they say so. The slab is Rh80, with its lowest 48 atoms held, in a cell of 1.16 nm² by 25 Å, with a dipole correction. Its k-mesh is 2×2 shifted for structures and 3×3 for energies, which are extrapolated from a Gaussian smearing of 0.2 eV. Each energy had a search for lower electronic states. rev-vdW-DF2's also tested for a magnet, and the other methods have spin only where it found one. Wavenumbers are with the slab held still, so by the reduced mass the stretch of a bond to one of its atoms is too low, by up to about half where that atom is much the lighter. Reactants and products are each at their lowest found, and apart, from runs that aren't among those timed here. Atoms count as bonded within 1.22 times the sum of their covalent radii plus 0.1 Å, and hollows of different stacking aren't told apart.", "search": "The learned potential PET-MAD began 18 scans and 40 guesses with the bonds half made, and refined the lowest, which it also tried at 24 other places. Another learned potential climbed from 32 copies of the lowest tops. DFT tried 1 of the lowest paths, and a lower one may exist. Moves between sites and conformers are taken to be faster than the step. One calculator jumped between all these structures, which is the likely cause of any warning on its trajectory's energy.", "known_errors": ["Against 15 barriers of small molecules on Ru, Rh, Ir and NiAl, derived from measurements (three are those of functionals that match molecular beams, one of them RPBE), the mean absolute error was 0.41 eV (46% of the mean size) in rev-vdW-DF2, 0.50 (55%) in r²SCAN+rVV10, 0.35 (39%) in optB88-vdW and 0.16 (18%) in RPBE. On average rev-vdW-DF2 put the 7 from the gas 0.56 eV (77%) too low, the 5 splittings on the surface 0.29 eV (31%) too low and the 3 recombinations 0.28 eV (22%) too high. In rev-vdW-DF2, 29 differences between them of over 0.2 eV (0.87 on average) were 58% off, and 86% had the right sign. So rev-vdW-DF2 missed our pass mark (0.2 eV and 25%, with differences under 50% off and 85% right in sign). RPBE met it. Trends between faces are barely tested. No measured case had a halogen, a precursor or a large ligand, or was on Mo or a silicide.", "A random 162 steps were searched again on PET-MAD alone, about three times as hard and from another seed. In rev-vdW-DF2 its top was over 0.1 eV lower (about 14% of a typical barrier) in 24, and that much higher in 11. Only 10 of the lower ones were converged saddles that lead to the products, and those were at most 0.5 eV lower.", "As a test of the program alone, VASP made r²SCAN+rVV10 single points on the same structures for 1099 steps of smaller fragments without spin. Its barriers differed from our DFT code's by a mean 0.004 eV (0.6% of their mean size), and by at most 0.03."], "outcome": "The top is a saddle that was converged on DFT's forces, with a negative curvature along its mode. DFT relaxations from its two sides gave the structures before and after it. Those could stop at 0.05 eV/Å, so either may be a shelf and no true minimum.", "top_above_the_reactants_eV": {"rev-vdW-DF2": 0.97, "r²SCAN+rVV10": 1.03, "optB88-vdW": 0.93, "RPBE": 1.07, "range": "0.14 eV, 14% of their mean size (0.10 eV without RPBE)"}, "reaction_energy_eV": {"rev-vdW-DF2": 0.08, "r²SCAN+rVV10": -0.01, "optB88-vdW": 0.05, "RPBE": 0.22, "range": "0.23 eV, of values near zero (0.09 eV without RPBE)", "signs": "too near zero to tell"}, "rates": {"about": "By transition-state theory, at kT/h over the highest in free energy of the top and the two sides, with no tunnelling, diffusion or count of equivalent paths. Where two fragments meet, a constant is per site, and is to be multiplied by both coverages. The adsorbate's atoms vibrate harmonically on a rigid slab, with imaginary modes and those under 50 cm⁻¹ raised to that, which understates the entropy of what is loosely bound.", "°C": [200, 300, 400], "forward": {"rev-vdW-DF2_zero_point_change_to_the_top_eV": -0.05, "rev-vdW-DF2_prefactor_over_the_top_at_300_°C_per_s": "9.9e+12", "log10_rate_constant_per_s": {"rev-vdW-DF2": [3.1, 4.9, 6.2], "r²SCAN+rVV10": [2.5, 4.4, 5.7], "optB88-vdW": [3.5, 5.2, 6.4], "RPBE": [2.1, 4.0, 5.4], "range": [1.4, 1.2, 1.0], "range_without_RPBE": [1.0, 0.8, 0.7]}}, "backward": {"rev-vdW-DF2_zero_point_change_to_the_top_eV": 0.01, "rev-vdW-DF2_prefactor_over_the_top_at_300_°C_per_s": "1.0e+13", "log10_rate_constant_per_s": {"rev-vdW-DF2": [3.4, 5.1, 6.3], "r²SCAN+rVV10": [1.9, 3.8, 5.2], "optB88-vdW": [3.5, 5.2, 6.4], "RPBE": [3.8, 5.4, 6.6], "range": [1.9, 1.6, 1.4], "range_without_RPBE": [1.6, 1.4, 1.2]}}}, "in_rev-vdW-DF2": {"apart": {"CCF3*": "C to 4 Rh", "CCF2*": "C to 4 Rh; C to 1 Rh", "F*": "F to 2 Rh"}, "along_the_path": {"before": {"eV_against_the_top_on_the_structures_mesh": -0.95, "parting_C2–F4_Å": 1.36, "bonded": "C to 4 Rh"}, "top": {"eV_against_the_top_on_the_structures_mesh": 0.0, "parting_C2–F4_Å": 2.13, "bonded": "C to 4 Rh; F to 1 Rh"}, "after": {"eV_against_the_top_on_the_structures_mesh": -0.81, "parting_C2–F4_Å": 4.15, "bonded": "C to 4 Rh; C to 1 Rh; F to 2 Rh"}}, "at_the_top": {"bonds_to_the_slab_Å": {"C1–Rh(s)": [2.1, 2.12, 2.12, 2.14], "F4–Rh(s)": [2.08]}, "own_bonds_Å": {"C1–C2": 1.42, "C2–F3": 1.3, "C2–F5": 1.3}, "bader_charge_e": -0.8, "bader_charges_e": {"C1": -0.34, "C2": 1.38, "F3": -0.62, "F4": -0.6, "F5": -0.62}, "work_function_eV": {"clean": 5.37, "with_it": 5.44}, "d_band_centre_of_the_bonded_atoms_when_clean_eV": -1.69, "largest_move_of_a_slab_atom_Å": 0.13, "wavenumbers_cm-1": "235i 36 69 74 173 209 257 313 409 577 577 592 918 1246 1337", "structure_Å": "C1 0.00 0.00 1.00; C2 -0.17 -0.16 2.39; F3 -0.89 0.62 3.13; F4 -1.67 -1.66 2.17; F5 0.62 -0.89 3.13; Rh(s) 1.32 -1.36 0.04; Rh(s) 1.33 1.33 0.07; Rh(s) -1.38 -1.38 0.13; Rh(s) -1.36 1.32 0.04"}}, "run_times": ["a search for a fragment's poses with the learned potential PET-MAD (85 atoms): 385 s on 16 vCPUs (Intel Xeon).", "a search for a step's saddles with the learned potential PET-MAD (85 atoms): 1,093 s on 16 vCPUs (AMD EPYC).", "rev-vdW-DF2 search for a saddle and its ends in our DFT code, with the learned potential PET-MAD choosing the steps (85 atoms): 1,610 s on 16 vCPUs (Intel Xeon).", "rev-vdW-DF2 relaxation of a slab in our DFT code (80 atoms): 67 s on 16 vCPUs (Intel Xeon).", "rev-vdW-DF2 single point on a slab in our DFT code, with a search for lower electronic states, 3 runs (80 to 85 atoms): 36 to 509 s each on 16 vCPUs (AMD EPYC).", "r²SCAN+rVV10 single point on a slab in our DFT code, with a search for lower electronic states, 2 runs (80 to 85 atoms): 157 to 286 s each on 16 vCPUs (AMD EPYC, Intel Xeon).", "optB88-vdW single point on a slab in our DFT code, with a search for lower electronic states, 2 runs (80 to 85 atoms): 129 to 134 s each on 16 vCPUs (Intel Xeon).", "RPBE single point on a slab in our DFT code, with a search for lower electronic states, 2 runs (80 to 85 atoms): 153 to 157 s each on 16 vCPUs (Intel Xeon).", "searches for saddles and their ends with a learned potential, and not DFT (85 atoms): 24 s on one shared H100.", "rev-vdW-DF2 force constants of an adsorbate by finite differences in our DFT code (85 atoms): 731 s on 16 vCPUs (Intel Xeon)."]}